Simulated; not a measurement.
{"formula": "Pd2Zn", "space_group": "Pnma", "property": "Seebeck coefficient against doping and temperature", "of": {"carriers": "holes"}, "method": {"name": "Boltzmann equation at a constant relaxation time, on HSE06's bands with spin–orbit coupling, as our own script fitted them to its levels and r²SCAN's", "program": "The DFT code and BoltzTraP2 26.3.1", "known_error": "In our tests on five undoped semimetals at 300 K, it had the wrong sign in two, and missed the measured coefficients by 8 to 79 μV/K, while it gave another, Fe₂VAl, a false gap of about 1 eV. In later tests with the DFT code on ScAs and WSi₂, whose bands overlap by over 1 eV, it had the right signs, and missed their small coefficients by up to 7 μV/K. Our only test on a doped crystal whose bands overlap by over 0.1 eV in r²SCAN was Cu₃SbSe₄, which is really a semiconductor, and there it missed measured coefficients by up to 370 μV/K."}, "notes": ["Each mass is that of one parabolic band with as many holes and the same conductivity or Seebeck coefficient. Those are of the holes alone, and count the undoped crystal's own among them.", "The values without an axis are for grains of all orientations side by side.", "While one sign of carrier conducts, the coefficient depends on how the relaxation time changes with energy, and not on its length. The second set of values has scattering in proportion to the density of states, which in doped crystals missed measurements by more, nearly always falling short, and sometimes had the wrong sign. Among undoped semimetals it had the measured sign in CoSi, NbP, NbAs, TaAs and ScAs, but on r²SCAN's bands not in Fe₂VAl.", "Doping only moves the Fermi level in the static crystal's bands, which is crude at 10²¹ per cm³. Phonon drag and polarons are left out, and whether the crystal can be so doped or so heated isn't calculated."], "caution": "Some of these results are doubtful; see the notes after them.", "structure": {"cell": {"a": 5.349, "b": 4.151, "c": 7.742}, "sites": [["Pd", "4c", 0.0403, 0.25, 0.2233], ["Pd", "4c", 0.1717, 0.25, 0.5692], ["Zn", "4c", 0.1849, 0.25, 0.9006]], "relaxed_in": "r²SCAN", "starting_structure": "a calculated one from the Materials Project"}, "values": {"seebeck_coefficient_microvolt_per_K": null}, "ground_state": {"method": "r²SCAN", "program": "dft", "energy_above_hull_meV_per_atom": 0, "magnetic_order": "none"}, "notes_on_the_results": {"notes": ["The interpolation misses further points by about 23 meV and puts a band edge 50 meV beyond every calculated level, which is more than our check allows. So the figures are only a guide, and aren't counted as this crystal's values.", "The bands are r²SCAN's, corrected by a fit to HSE06's own levels at 64 k-points. Near the edges the fit misses a point that is left out of it by about 18 meV, on average.", "The bands have an overlap of 1.74 eV, against an overlap of 1.36 eV in r²SCAN with spin–orbit coupling. A narrow gap or an overlap can change much with the method, and these results with it. HSE06 was made self-consistent on a thin k-mesh, which can widen a narrow gap by about 0.05 eV.", "Within 0.3 eV of their top, the valence bands have maxima at a point near k = (0, 0.21, 0.5) (2 valleys) and at a point near k = (0, 0.19, 0.5) (2 valleys, 0.01 eV lower). Here k is in the reciprocal axes of the conventional cell. Valleys with a barrier of under 15 meV between them count as one.", "BoltzTraP2 interpolated the bands from 815 k-points that symmetry leaves distinct, and misses further points in and around the overlap by about 23 meV.", "If the real crystal has a gap, even HSE06 may leave it too narrow or closed, since the structure was relaxed without one, which can move the bonds that set it.", "The undoped crystal's own electrons and holes change the coefficient by 10 μV/K or more up to 10²¹ per cm³ at 300 K, up to 10²¹ at 600 K and up to 10²¹ at 900 K, and the second set's often at heavier doping and lower temperature too. Those values, of which some even have their sign reversed, hang on the overlap, and on giving electrons and holes the same relaxation time.", "The undoped values hang on the overlap, and the coefficient above all on the assumption that electrons and holes have the same relaxation time. At 300 K the two sets disagree even in its sign, so the bands alone don't settle it.", "No doping that was calculated gives the coefficient the carriers' own sign, so they have no power factor.", "The remaining notes are on the crystal's structure and ground state.", "Learned potentials relaxed some other structures of this formula and put them higher, and DFT didn't calculate them, so one may still be lower."]}, "run_times": {"this_property": ["r²SCAN+SOC single point with band energies, 19 runs (12 atoms, 320 k-points): from 31 s (bands at 8 k-points) to 60 s (bands at 74 k-points) on 16 vCPUs (AMD EPYC), summing to 15 min.", "Gaussian-process model of a hybrid's correction to the bands, 5 runs: 1 to 2 s each on 4 vCPUs (AMD EPYC), summing to 6 s.", "HSE06+SOC single point with band energies, 5 runs (12 atoms, 24 k-points, light settings): from 9.1 min (bands at 9 k-points) to 12 min (bands at 12 k-points) on 16 vCPUs (AMD EPYC), summing to 51 min.", "BoltzTraP2, band interpolation and Boltzmann transport (12 atoms, 25 bands, 815 irreducible k-points): 29 s on 4 vCPUs (AMD EPYC).", "BoltzTraP2, band interpolation and search for valleys (12 atoms, 25 bands, 815 irreducible k-points): 20 s on 4 vCPUs (AMD EPYC).", "Together these used 18 vCPU-hours."]}}